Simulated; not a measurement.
{"formula": "Na4Ru(NO2)6·H2O", "space_group": "C2/c", "property": "refractive index and optical absorption", "method": {"name": "r²SCAN by independent particles, moved to HSE06's gap, without excitons, local fields, phonons or spin–orbit coupling", "program": "dft", "known_error": "In our tests on 54 crystals with direct gaps over 1.2 eV, it missed the refractive index measured below the gap by 3% on average, while Abbe numbers were about a quarter too high, and absorption near the edge was often only half the measured."}, "notes": ["If this gap lies between the filled and the empty d levels of Ru, excitations within that shell can absorb light far below it.", "The onsets share the error of HSE06's gap. In our tests on 13 compounds of Ru, Rh or Os without moments, to which it gave under 2.3 eV, HSE06's gap was always wider than the measured one, by 0.35 eV on average.", "Coordinates of k are in the reciprocal axes of the conventional cell.", "The remaining notes are on the crystal's structure and ground state.", "The gap in r²SCAN is typically 20 to 30% too narrow, by our tests."], "values": {"refractive_index_at_long_wavelengths": 1.79, "electronic_permittivity": 3.19, "refractive_index_at_589_nm": 1.85, "refractive_index_at_589_nm_by_polarisation": {"along b": 1.82, "at 37° from a": 1.82, "at 32° from c": 1.91}, "birefringence_at_long_wavelengths": 0.078, "birefringence_at_589_nm": 0.085, "abbe_number": 15, "onset_of_direct_absorption_at_1_per_μm_eV": 3.95, "onset_above_band_gap_eV": 0.04, "onset_of_direct_absorption_at_10_per_μm_eV": 4.04, "direct_absorption_at_589_nm_per_μm": 0, "efficiency_of_an_ideal_solar_cell_0.5_μm_thick_by_direct_absorption_percent": 0.1}, "structure": {"cell": {"a": 7.886, "b": 12.771, "c": 12.166, "beta": 94.75}, "sites": [["Na", "8f", 0.1522, 0.1266, 0.378], ["Na", "8f", 0.2421, 0.4158, 0.3047], ["Ru", "4c", 0.25, 0.25, 0], ["N", "8f", 0.0225, 0.3252, 0.0171], ["N", "8f", 0.112, 0.1259, 0.9332], ["N", "8f", 0.2338, 0.191, 0.1563], ["H", "8f", 0.0082, 0.4393, 0.6869], ["O", "4e", 0, 0.5147, 0.25], ["O", "8f", 0.0426, 0.1165, 0.5539], ["O", "8f", 0.0466, 0.3848, 0.5541], ["O", "8f", 0.0562, 0.3079, 0.3996], ["O", "8f", 0.1557, 0.107, 0.1712], ["O", "8f", 0.1782, 0.0593, 0.8754], ["O", "8f", 0.2053, 0.2626, 0.7598]], "relaxed_in": "r²SCAN", "starting_structure": "a measured one from the Crystallography Open Database"}, "ground_state": {"method": "r²SCAN", "program": "dft", "energy_above_hull_meV_per_atom": 100, "magnetic_order": "none"}, "notes_on_the_results": {"notes": ["Every transition is moved up by 1.33 eV, which makes the least direct gap 3.92 eV, as in HSE06. That is also its band gap.", "The transition across r²SCAN's least direct gap, at the zone-boundary point k = (0, 1, 0), is weak: its Kane energy 2|p|²/m is 0.08 eV, as a mean over polarisations. The first transition at that point whose mean Kane energy is 1 eV or more lies 2.42 eV higher.", "Some polarisation reaches 1 per μm at 3.92 eV, and at 4.02 eV all of them do, a spread of 0.10 eV. The first polarisation lies at 28° from a and the last at 39° from c, 74° apart.", "Up to 11 eV, the mean ε₂, smoothed by 0.1 eV, has peaks of 6.4 at 4.3 eV, 2.0 at 5.6 eV and 8.9 at 6.9 eV."]}, "run_times": {"this_property": ["HSE06 single point with band energies (52 atoms, 18 k-points, bands at 4 k-points): 39 s on 32 vCPUs (Intel Xeon).", "r²SCAN single point with independent-particle optics (52 atoms, 30 k-points, 311 bands, k·p interpolation between the k-points): 36 s on 16 vCPUs (AMD EPYC).", "r²SCAN single point with independent-particle optics (52 atoms, 30 k-points, 1 k-point for the optics, 87 empty bands): 34 s on 16 vCPUs (AMD EPYC).", "Together these used 39 vCPU-minutes."]}}